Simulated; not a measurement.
{"title": "CCl₄ breaking its C–Cl bond, on bare β-Si₃N₄(0001)", "sort": "an etchant's dissociation", "process": "chemical etching, by neutral molecules or atoms in a vacuum, with no ions, light or solvent", "equation": "the surface + CCl₄(g) → CCl₃ (near the surface, with no covalent bond to it) + Cl (on 1 Si), where the CCl₃ is held as a cation, with a Bader charge of +0.4", "notation": "A star marks an atom that is bound to the rest of the solid, a dot a dangling bond, and (g) one molecule or atom in the gas.", "surface": "bare β-Si₃N₄(0001).", "molecules": ["CCl₄, carbon tetrachloride"], "series": [{"series": "A molecule breaks one of its bonds on a bare surface (the surface: bare β-Si₃N₄(0001))", "what_changes": "the etchant", "here": "CCl₄"}, {"series": "A molecule breaks one of its bonds on a bare surface (the etchant: CCl₄)", "what_changes": "the surface and its site", "here": "bare β-Si₃N₄(0001)"}], "method": {"slab": "The slab was cut from the bulk crystal, with five atomic planes. Its lowest layers are held at the bulk's places, and their cut bonds are capped with H. Its top was annealed with the learned potential PET-MAD-S 1.6, and r²SCAN+rVV10 then chose among several forms. For this record DFT relaxed all but the 60 held atoms of the slab's 123 (Si₄₅N₆₀H₁₈), in a periodic cell of 13.16 by 13.16 Å at 120° (1.50 nm²) that is 25 Å high. The cell's sides and the held atoms' places were set beforehand, with our DFT code, another plane-wave PAW code.", "dft": "Plane-wave PAW DFT in VASP 6.6.1, with a cutoff of 500 eV, the Γ point alone, Gaussian smearing of 0.01 eV and a dipole correction. Each gas is one molecule in a box, at the same cutoff. The PAW datasets are VASP's C_GW_new, Cl_h, H_GW, N_GW_new and Si, whose projectors are applied in real space on slabs. Structures were converged on r²SCAN+rVV10's own forces, to 0.03 eV/Å unless a doubt says otherwise, by our optimiser, in which a learned potential only chooses the next point. Each energy is then a single point from a fresh start, with its total moment held at a whole number. Where a closed shell on a slab had orbitals that polarise easily, or a narrow gap, a start with opposed moments was tried too, and a triplet if that won, if the gap was narrow or, in r²SCAN+rVV10, if one atom had filled and empty levels close together. A molecule with a small gap was tried at other total moments. Other methods began from r²SCAN+rVV10's moments, and on a slab kept an open shell's total. The lowest state is given, and that search can miss a lower one. The values in HSE06-D3(BJ), rev-vdW-DF2 and RPBE are such single points on r²SCAN+rVV10's structures, and not those methods' own minima or saddles. RPBE has no dispersion term, so can put a state that dispersion binds, as it does a large adsorbed molecule, far too high. Short launches in RPBE start each run, seed its spins, and print the charges of r²SCAN+rVV10's orbitals, which they then hold still. Their energies and forces, of which VASP can warn, aren't used. HSE06's exact exchange is on VASP's coarser grid (PRECFOCK = Fast), which by an estimate puts about 1% of such cases off by 0.02 to 0.05 eV, or over 10% of a small value.", "search": "Paths were searched with the potential PET-MAD (PET-MAD-S 1.6, learned from r²SCAN without spin), with D3(BJ) added. From 8 choices of reacting atoms it relaxed 94 poses with the bonds half made, tried to climb from 0 of them to saddles, and drove the bonds from 10 other starts, and found 9 paths, repeats included. One of the lowest paths was then tried in DFT. A lower path, or another reaction altogether, may exist. Any barrier between the gas and the path's start wasn't searched for in DFT. Beside those counts, a second search from 20 new starts, with another learned potential, offered DFT two further paths. The lowest product was sought from poses of the whole gas, and then by 202 relaxations in another learned potential, with the fragments set down at random sites or as in like cases' products. DFT relaxed 2 of the forms that those searches gave. The times that are listed leave out those searches' runs on the potentials.", "zero_point_terms": "They are harmonic, from the vibrations of 12 atoms at and around the reacting bonds, with all the others held. DFT's are from central differences of 0.03 Å, which soften the turning of an X–H, so that a free H₂'s or HF's reads up to about 200i cm⁻¹. "}, "known_errors": ["This sort of step hasn't been checked against measurements. Where 17 saddles from the same search were set against experiments, mostly for small molecules on silicon and metals, r²SCAN+rVV10's energy from the gas was off by 0.38 eV on average (70% of their mean size), and too low in 16. These checks, and any counts of repeated searches, are from calculations in our DFT code, another code. The quickest 26 of 28 steps that were searched afresh in both codes had the same sort of outcome, though in one a search found only a part of the path. Their r²SCAN+rVV10 barriers and other energies differed by a mean 0.018 eV (under 2%), and by at most 0.05 eV but for two reaction energies (0.13 and 0.28 eV), whose searches probably found different products. The other 2 weren't compared.", "In a random 44 steps with a whole barrier, a harder search from another seed moved that by a mean 0.04 eV (3%), and lowered no highest saddle by over 0.05 eV, but in two it found only a barrier 0.3 or 0.5 eV (5 or 48%) higher. Of eight with a partial or stray path, it lowered one by 1.05 eV (75% of those barriers' mean). Of 11 with no barrier, it gave a saddle in one. ", "Energies are electronic ones, extrapolated to no smearing, with no zero-point, thermal or entropy terms and no spin–orbit coupling. They hold for this slab and coverage, and the slab's size wasn't varied for this case."], "doubts": ["This is the cleaved face, whose threefold Si and twofold N atoms have states in the gap. The crystal's own narrow channels run straight through the slab, to its held back."], "reacting_bonds": {"mechanism_searched": "One C–Cl bond parts. The halves were drawn towards open atoms of the surface, but are free to end anywhere, or to part further.", "site_and_mechanism": "with Cl drawn to Si and C to N", "bonds_to_break": ["Cl125–C124"], "pairs_that_the_search_drew_together": ["Si85–Cl125", "N100–C124"]}, "outcome": "No barrier was found along this path. DFT followed it downhill to the reacted state. It starts 0.34 eV below the reactants apart, with the gas's nearest atom 3.7 Å from one of the surface's. The gas can also stay whole, as the adsorbed complex, and the barrier from that is unknown. The lowest product found with the following fragments is CCl₃ (on 1 N and 1 Si) + Cl (on 1 Si). The lowest product found with just one bond parted has a fragment upside down or unbound. Bound through its central atom, that fragment parted further as DFT relaxed it. ", "values": [{"quantity": "barrier from the path's start to its end", "definition": "No saddle was found, in r²SCAN+rVV10. The other methods didn't test that.", "eV": {"r²SCAN+rVV10": 0.0}}, {"quantity": "adsorption energy", "definition": "The energy of the adsorbed complex less that of the reactants apart. It's negative where the gas binds, before it reacts. Only places near the reacting sites were searched.", "eV": {"r²SCAN+rVV10": -0.92, "HSE06-D3(BJ)": -0.94, "rev-vdW-DF2": -0.86, "RPBE": 0.01}, "agreement": "The slab's 3 methods with dispersion agree on the sign, and span 0.08 eV, or 9% of r²SCAN+rVV10's value.", "zero_point_term_to_add_eV": {"r²SCAN+rVV10": 0.02}}, {"quantity": "reaction energy", "definition": "The energy of the path's end less that of the reactants apart. It's negative where the step releases energy. The product is the minimum in which this path ends, and may not be the lowest.", "eV": {"r²SCAN+rVV10": -1.13, "HSE06-D3(BJ)": -0.78, "rev-vdW-DF2": -1.01, "RPBE": -0.2}, "agreement": "The slab's 3 methods with dispersion agree on the sign, and span 0.35 eV, or 31% of r²SCAN+rVV10's value. RPBE, without dispersion, has the same sign as r²SCAN+rVV10.", "zero_point_term_to_add_eV": {"r²SCAN+rVV10": 0.01}}, {"quantity": "reaction energy to the lowest product found", "definition": "The energy of a further splitting, to the lowest product of a separate search over sites and conformers, which a learned potential proposed and DFT relaxed. No path to that product was calculated. This case's series take this value. In it C124 is bonded to Cl126, Cl127, Si85 and Cl128; Cl125 is bonded to Si93; Cl128 is bonded to N103 and C124.", "eV": {"r²SCAN+rVV10": -2.41, "HSE06-D3(BJ)": -2.44, "rev-vdW-DF2": -2.18, "RPBE": -0.82}, "agreement": "The slab's 3 methods with dispersion agree on the sign, and span 0.26 eV, or 11% of r²SCAN+rVV10's value. RPBE, without dispersion, has the same sign as r²SCAN+rVV10."}], "notes": ["HSE06-D3(BJ)'s values, and any that build on them, are less sure for the path's end, where r²SCAN+rVV10's gap is under 0.3 eV, since exact exchange on so few k-points can open a false gap."], "states": {"about": "All of these are r²SCAN+rVV10's, unless a key names another method. An atom's number is its place in the cell, and a bonded neighbour is any atom within about 1.3 times the sum of the covalent radii, which at a saddle can be a mere contact. Energies count from the surface before the step, with any arriving gas far away. An atom's moment is that within its Voronoi cell. A slab's gap and edges are those of the whole thin slab at its k-points, surface states and underside included, so they aren't the material's own. Where a molecule has no bound empty level, its LUMO is a state of its box. The dipole is the whole cell's, and is positive where its positive end is on top. Bader's charges are from VASP's smooth valence density, in basins that critic2 found, and in tests lay up to 0.23 e from those of our DFT code (about 6% of Si's, and 10% of H's). ", "in_order": [{"state": "the surface before the step", "is": "a minimum", "bonded_neighbours_Å": {"Si85": "N99 1.60, N79 1.70, N94 1.74", "N100": "Si88 1.60, Si64 1.68"}, "bader_charges_e": {"Si85": 2.91, "N100": -2.15}, "gap_eV": {"r²SCAN+rVV10": 2.87, "HSE06-D3(BJ)": 3.77}, "band_edges_from_the_vacuum_eV": {"r²SCAN+rVV10": {"highest_filled": -6.21, "lowest_empty": -3.34}, "HSE06-D3(BJ)": {"highest_filled": -6.76, "lowest_empty": -2.99}}, "dipole_e_Å": -1.16}, {"state": "the arriving gas", "is": "a molecule of CCl₄", "lengths_Å": {"Cl125–C124": 1.77}, "bonded_neighbours_Å": {"C124": "Cl128 1.77, Cl127 1.77, Cl125 1.77, Cl126 1.77", "Cl125": "C124 1.77"}, "bader_charges_e": {"C124": 0.5, "Cl125": -0.12}, "homo_lumo_gap_eV": {"r²SCAN+rVV10": 5.34, "HSE06-D3(BJ)": 6.58}}, {"state": "the adsorbed complex", "is": "a minimum off the path, the lowest that was found with the gas whole, which may lie at another site", "energy_eV": -0.92, "lengths_Å": {"Cl125–C124": 1.74, "Cl127–Si89": 2.35, "Cl127–N99": 2.66}, "bonded_neighbours_Å": {"Si89": "N101 1.61, N83 1.72, N95 1.77, Cl127 2.35", "N99": "Si85 1.60, Si72 1.70", "C124": "Cl125 1.74, Cl126 1.74, Cl128 1.76, Cl127 1.91", "Cl125": "C124 1.74", "Cl127": "C124 1.91, Si89 2.35"}, "bader_charges_e": {"Si89": 2.97, "N99": -2.12, "C124": 0.46, "Cl125": -0.07, "Cl127": -0.23, "sum over the atoms from the gas": -0.01}, "gap_eV": {"r²SCAN+rVV10": 2.09, "HSE06-D3(BJ)": 3.13}, "dipole_e_Å": -0.6, "other_bonds_since_the_reactants": "Si89–Cl127 formed"}, {"state": "the path's start", "is": "no minimum, but the point from which DFT's free relaxation began, as the potential's search placed it", "energy_eV": -0.34, "lengths_Å": {"Cl125–C124": 1.77, "Si85–Cl125": 4.12, "N100–C124": 4.02}}, {"state": "the path's end", "is": "a minimum", "energy_eV": -1.13, "lengths_Å": {"Cl125–C124": 3.18, "Si85–Cl125": 2.05, "N100–C124": 3.59}, "bonded_neighbours_Å": {"Si85": "N99 1.65, N79 1.77, N94 1.81, Cl125 2.05", "N100": "Si88 1.60, Si64 1.68", "C124": "Cl126 1.66, Cl128 1.67, Cl127 1.68", "Cl125": "Si85 2.05"}, "bader_charges_e": {"Si85": 3.03, "N100": -2.15, "C124": 0.36, "Cl125": -0.76, "sum over the atoms from the gas": -0.38}, "moments_muB": {"cell": 0.0, "C124": -0.39, "N99": 0.24}, "gap_eV": {"r²SCAN+rVV10": 0.07, "HSE06-D3(BJ)": 0.14}, "dipole_e_Å": -0.56}]}, "structures": {"about": "Positions in Å of the reacting groups and the atoms that hold them, with the vacuum along +z. The minima and saddles are r²SCAN+rVV10's. The slab is periodic in its plane, so two bonded atoms may be printed a cell apart.", "the path's start": "Si64 5.08 1.58 11.64; N79 2.02 1.44 11.55; Si85 1.33 2.36 12.80; Si88 3.87 3.77 12.80; N94 2.19 3.80 13.26; N99 -0.25 2.38 13.04; N100 4.64 2.39 13.04; C124 4.59 1.59 16.98; Cl125 2.95 1.21 16.40; Cl126 5.76 0.63 16.07; Cl127 4.71 1.19 18.70; Cl128 4.91 3.32 16.76", "the path's end": "Si64 5.09 1.59 11.63; N79 1.97 1.41 11.62; Si85 1.38 2.20 13.08; Si88 3.83 3.77 12.77; N94 2.18 3.81 13.23; N99 -0.26 2.38 13.01; N100 4.68 2.43 13.02; C124 4.73 1.05 16.33; Cl125 1.94 1.29 14.83; Cl126 5.35 0.07 15.14; Cl127 3.85 0.39 17.60; Cl128 5.07 2.69 16.35"}, "run_times": ["search for the step's paths with the learned potential PET-MAD and D3(BJ) (128 atoms): 1,574 s on 16 vCPUs (AMD EPYC).", "starts for a second search with the learned potential PET-MAD and D3(BJ) (128 atoms): 752 s on 8 vCPUs (AMD EPYC).", "searches for saddles and their ends with a learned potential, and not DFT (128 atoms): 86 s on one shared H100.", "single points on a second search's paths with the learned potential PET-MAD and D3(BJ) (128 atoms): 79 s on 4 vCPUs (AMD EPYC).", "r²SCAN+rVV10 relaxation in VASP, with the learned potential PET-MAD choosing the steps, 4 runs (123 to 128 atoms): 281 to 1,555 s each on 32 vCPUs (AMD EPYC, Intel Xeon).", "r²SCAN+rVV10 single point in VASP, after a rough start in RPBE, 8 runs (123 to 128 atoms): 256 to 5,355 s each on 32 vCPUs (AMD EPYC, Intel Xeon).", "r²SCAN+rVV10 relaxation of a molecule in VASP, with the learned potential PET-MAD choosing the steps (5 atoms): 135 s on 8 vCPUs (AMD EPYC).", "r²SCAN+rVV10 single point of a molecule in VASP, after a rough start in RPBE (5 atoms): 155 s on 8 vCPUs (AMD EPYC).", "r²SCAN+rVV10 search for saddles and their ends in VASP, with the learned potential PET-MAD choosing the steps, 2 runs (128 atoms): 3,353 to 9,366 s each on 32 vCPUs (AMD EPYC).", "rev-vdW-DF2 single point in VASP, after a rough start in RPBE, 4 runs (123 to 128 atoms): 178 to 758 s each on 16 vCPUs (AMD EPYC, Intel Xeon).", "RPBE single point in VASP, after a rough start in RPBE, 4 runs (123 to 128 atoms): 120 to 672 s each on 16 vCPUs (AMD EPYC, Intel Xeon).", "HSE06-D3(BJ) single point in VASP, after a rough start in RPBE, 4 runs (123 to 128 atoms): 360 to 4,375 s each on 32 vCPUs (AMD EPYC, Intel Xeon).", "rev-vdW-DF2 single point of a molecule in VASP, after a rough start in RPBE (5 atoms): 35 s on 8 vCPUs (AMD EPYC).", "RPBE single point of a molecule in VASP, after a rough start in RPBE (5 atoms): 22 s on 8 vCPUs (AMD EPYC).", "HSE06-D3(BJ) single point of a molecule in VASP, after a rough start in RPBE (5 atoms): 29 s on 8 vCPUs (AMD EPYC).", "r²SCAN+rVV10 force constants by finite differences in VASP, 3 runs (123 to 128 atoms): 2,463 to 18,055 s each on 32 vCPUs (AMD EPYC).", "r²SCAN+rVV10 force constants by finite differences in VASP (5 atoms): 765 s on 8 vCPUs (AMD EPYC)."]}